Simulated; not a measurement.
{"formula": "AcTeCl", "space_group": "P4/nmm", "property": "refractive index and optical absorption", "method": {"name": "r²SCAN+rVV10 by independent particles, moved to HSE06's gap, without excitons, local fields, phonons or spin–orbit coupling", "program": "dft", "known_error": "In our tests on 54 crystals with direct gaps over 1.2 eV, it missed the refractive index measured below the gap by 3% on average, while Abbe numbers were about a quarter too high, and absorption near the edge was often only half the measured."}, "notes": ["If p, d or f levels of Te form a band edge, spin–orbit coupling mixes them, which can brighten a weak or forbidden transition, though not one that parity forbids, and can shrink the spread between polarisations.", "The onsets share the error of HSE06's gap. In our tests on 150 semiconductors to which it gave 1 to 4 eV, HSE06 missed the measured gap by 0.3 eV on average, and was up to about 1 eV too narrow in ionic ones.", "The remaining notes are on the crystal's structure and ground state.", "The gap in r²SCAN+rVV10 is typically 20 to 30% too narrow, by our tests.", "With spin–orbit coupling a gap in r²SCAN+rVV10 is usually too narrow, so it needn't be nearer the real one than the gap without."], "caution": "Some of these results are doubtful; see the notes after them.", "values": {"refractive_index_at_long_wavelengths": 2.52, "electronic_permittivity": 6.34, "refractive_index_at_589_nm": 2.72, "refractive_index_at_589_nm_by_polarisation": {"across c": 2.8, "along c": 2.57}, "birefringence_at_long_wavelengths": 0.134, "birefringence_at_589_nm": 0.231, "abbe_number": null, "onset_of_direct_absorption_at_1_per_μm_eV": 2.23, "onset_above_band_gap_eV": 0.62, "onset_of_direct_absorption_at_10_per_μm_eV": 3.63, "direct_absorption_at_589_nm_per_μm": 0.66, "efficiency_of_an_ideal_solar_cell_0.5_μm_thick_by_direct_absorption_percent": 14.4}, "structure": {"origin_choice": 2, "cell": {"a": 4.671, "c": 8.478}, "sites": [["Ac", "2c", 0.25, 0.25, 0.2428], ["Te", "2c", 0.25, 0.25, 0.6423], ["Cl", "2a", 0.75, 0.25, 0]], "relaxed_in": "r²SCAN+rVV10", "starting_structure": "a calculated one from the Alexandria database"}, "ground_state": {"method": "r²SCAN+rVV10", "program": "dft", "energy_above_hull_meV_per_atom": 0, "magnetic_order": "none"}, "notes_on_the_results": {"notes": ["Every transition is moved up by 0.34 eV, which makes the least direct gap 1.61 eV, as in HSE06. That is also its band gap.", "The transition across r²SCAN+rVV10's least direct gap, at Γ, is forbidden or nearly so: its Kane energy 2|p|²/m is under 0.01 eV. The first transition at that point whose mean Kane energy is 1 eV or more lies 1.39 eV higher.", "Direct absorption that is under 1 per μm, but can still matter in a thick piece, begins at the least direct gap of 1.61 eV.", "Some polarisation reaches 1 per μm at 2.14 eV, and at 3.07 eV all of them do, a spread of 0.93 eV. By axis, it is first reached at 2.14 eV across c and 3.07 eV along c.", "Up to 9 eV, the mean ε₂, smoothed by 0.1 eV, has peaks of 12 at 5.2 eV and 12 at 5.7 eV.", "Light of 589 nm lies above the direct gap, so the index there is the real part of a complex one, which we haven't tested and which can change fast with the wavelength. The mean index rises by 0.1231 from 656 to 486 nm, for an Abbe number of 14.0, which doesn't count, since the crystal absorbs at or near those wavelengths.", "Sunlight (AM1.5G) offers 25.2 mA/cm² above the band gap of 1.61 eV, of which a film 500 nm thick on a mirror, with no reflection at its front, absorbs 12.2. With only the radiative loss of a perfect absorber with that gap, a film's efficiency would be 14.4%.", "Spin–orbit coupling, which is left out, narrows the least direct gap by 0.37 eV, and may move the onsets by as much. The absorption at 589 nm could then be much stronger. A solar cell's efficiency could be far from this one."]}, "run_times": {"this_property": ["HSE06 single point (6 atoms, 72 k-points): 15 s on 16 vCPUs (Intel Xeon).", "r²SCAN+rVV10 single point with independent-particle optics, 2 runs (6 atoms, 100 k-points): 27 s (1 k-point for the optics, 35 empty bands) and 3.0 min (57 empty bands, k·p interpolation between the k-points) on 4 vCPUs (Intel Xeon).", "Together these used 18 vCPU-minutes."]}}